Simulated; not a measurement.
{"material": "monolayer TiS₃ on TiC(100)", "family": "contacts to monolayer semiconductors", "design": {"channel": "TiS3", "contact": "TiC", "face": null}, "system": "monolayer TiS₃ on TiC(100)", "channel": "TiS₃", "contact": "TiC", "contact_structure": "rock salt", "contact_face": "(100)", "method": "One unstrained sheet on a slab of the contact, relaxed in r²SCAN+rVV10 by our DFT code, with 0.1 eV of Gaussian smearing, from a structure that the learned potential PET-MAD had chosen and relaxed. The free sheet's HSE06 band edges, with spin–orbit shifts from r²SCAN in VASP, are placed by the electrostatic potential at the sheet's innermost atoms. The values are the cells' weighted mean.", "check_against_measurements": {"summary": "Against published spectra of 18 monolayers on clean conductors (such as those of Bruix et al.), hole barriers were 0.20 eV off (root mean square, and 0.64 at worst), and the change from one channel to another 0.13 eV off, while three monolayer transistors' electron barriers (Xing et al. and Liu et al.) were 0.16 to 0.63 eV under the calculated ones. The change from one contact to another is much less sure: in those spectra it was 0.23 eV off, no better than predicting no change (0.20), and in devices, mostly of thicker flakes that were calculated as one sheet, it was 0.34 eV off against 0.42, a gain that rests on one laboratory's series, with only 5 of 14 large calculated changes measured at half their size or more. One more measured contact gave no result, as its relaxation didn't settle. A later comparison, with one spectrum each of MoSSe, WSSe, PtTe₂, phosphorene, arsenene and PbI₂ (such as that of Sakano et al.), was worse: their hole barriers were 0.38 eV off (0.73 for phosphorene), and a change of channel 0.41 eV, against 0.73 for predicting none. Beyond those, only the dichalcogenides of Mo and W, PtSe₂, InSe and GaSe were compared. The other properties, the metallic compounds and most of the other contacts weren't.", "properties": {"electron barrier": {"bar": "missed, with an error of 0.23 eV in a change of contact in spectra, against 0.20 for predicting no change, though it met the bar in devices and, over all the spectra, for a change of channel", "least_change_taken_as_resolved": "0.45 eV"}, "hole barrier": {"bar": "missed, with an error of 0.23 eV in a change of contact in spectra, against 0.20 for predicting no change, though it met the bar in devices and, over all the spectra, for a change of channel", "least_change_taken_as_resolved": "0.45 eV"}}, "failed": {"a barrier's change between two contacts, against spectra": "an error in a change of 0.23 eV, against a bar of 0.40 and 0.20 for predicting no change, though it beat that against devices"}}, "limits": "This is an ideal, clean and static contact to an undoped sheet, unlike a metal that is evaporated straight onto one. The free sheet's edges are moved rigidly, which leaves out the contact's screening of the gap and the mixing of their states. Barriers read from transistors can be far lower. Only pure Fe, Co and Ni have spin, and no charge density wave is looked for, though a contact's free top layer can relax into one. The sheet can shift one thin slab's work function by up to about 0.3 eV.", "definitions": "The electron barrier is the sheet's conduction edge less the Fermi level, and the hole barrier the Fermi level less its valence edge. The spacing is between the two facing planes of atoms. The work of separation parts the two without letting either relax.", "free_sheet": {"structure": "ZrSe₃ type", "lattice_A": [3.401, 5.006], "ionisation_energy_eV": 5.817, "electron_affinity_eV": 4.702}, "values": {"electron_barrier_eV": 0.232, "hole_barrier_eV": 0.883, "work_function_of_slab_underside_eV": 4.621, "vacuum_level_change_on_adding_sheet_eV": 0.341, "rigid_work_of_separation_J_per_m2": 0.511, "spacing_between_outer_planes_A": 3.088}, "cells": [{"contact_thickness": "5 planes", "contact_strains": [0.0204, -0.025], "area_A2": 102.15, "weight": 0.5, "values": {"electron_barrier_eV": 0.237, "hole_barrier_eV": 0.878, "work_function_of_slab_underside_eV": 4.647, "vacuum_level_change_on_adding_sheet_eV": 0.32, "rigid_work_of_separation_J_per_m2": 0.51, "spacing_between_outer_planes_A": 3.089}, "largest_force_eV_per_A": 0.029, "structure_from_learned_potential": {"cell_A": [[-6.802, 0.0, 0.0], [-3.401, -15.018, 0.0], [0.0, 0.0, 31.415]], "symbols": ["Ti", "Ti", "S", "S", "S", "S", "S", "S", "Ti", "Ti", "S", "S", "S", "S", "S", "S", "Ti", "Ti", "S", "S", "S", "S", "S", "S", "Ti", "Ti", "S", "S", "S", "S", "S", "S", "Ti", "Ti", "S", "S", "S", "S", "S", "S", "Ti", "Ti", "S", "S", "S", "S", "S", "S", "Ti", "Ti", "Ti", "Ti", "Ti", "Ti", "Ti", "Ti", "Ti", "Ti", "Ti", "C", "C", "C", "C", "C", "C", "C", "C", "C", "C", "C", "Ti", "Ti", "Ti", "Ti", "Ti", "Ti", "Ti", "Ti", "Ti", "Ti", "Ti", "C", "C", "C", "C", "C", "C", "C", "C", "C", "C", "C", "Ti", "Ti", "Ti", "Ti", "Ti", "Ti", "Ti", "Ti", "Ti", "Ti", "Ti", "C", "C", "C", "C", "C", "C", "C", "C", "C", "C", "C", "Ti", "Ti", "Ti", "Ti", "Ti", "Ti", "Ti", "Ti", "Ti", "Ti", "Ti", "C", "C", "C", "C", "C", "C", "C", "C", "C", "C", "C", "Ti", "Ti", "Ti", "Ti", "Ti", "Ti", "Ti", "Ti", "Ti", "Ti", "Ti", "C", "C", "C", "C", "C", "C", "C", "C", "C", "C", "C"], "positions_A": [[-12.19, -14.263, 22.841], [-10.416, -11.712, 20.152], [-11.972, -12.617, 18.464], [-10.481, -13.254, 24.324], [-12.183, -10.61, 18.756], [-10.465, -10.314, 24.372], [-12.128, -11.766, 21.928], [-10.516, -14.259, 21.044], [-12.161, -9.268, 22.88], [-10.465, -6.703, 20.215], [-12.31, -7.642, 18.819], [-10.477, -8.279, 24.406], [-11.756, -5.72, 18.408], [-10.483, -5.243, 24.415], [-12.149, -6.726, 22.025], [-10.447, -9.24, 21.102], [-8.79, -14.262, 22.81], [-7.018, -11.718, 20.192], [-8.604, -12.831, 18.805], [-7.094, -13.24, 24.311], [-8.744, -10.828, 18.474], [-7.052, -10.299, 24.372], [-8.742, -11.736, 21.932], [-7.063, -14.266, 21.043], [-8.774, -9.272, 22.904], [-7.121, -6.753, 20.388], [-8.937, -7.746, 18.659], [-7.064, -8.264, 24.385], [-8.543, -5.759, 18.787], [-7.093, -5.254, 24.4], [-8.817, -6.778, 22.053], [-7.068, -9.238, 21.113], [-8.792, -4.239, 22.896], [-7.158, -1.787, 20.207], [-8.814, -2.889, 18.788], [-7.1, -3.218, 24.386], [-9.014, -0.889, 18.47], [-7.088, -0.27, 24.311], [-8.845, -1.738, 21.941], [-7.071, -4.272, 21.126], [-5.384, -4.245, 22.917], [-3.764, -1.791, 20.163], [-5.448, -2.721, 18.513], [-3.689, -3.208, 24.39], [-5.582, -0.705, 18.789], [-3.702, -0.256, 24.323], [-5.43, -1.772, 21.944], [-3.704, -4.25, 21.12], [-5.563, -2.736, 15.67], [-2.77, -1.346, 15.66], [0.009, -0.003, 15.613], [-7.112, -6.828, 15.61], [-4.336, -5.472, 15.676], [-1.55, -4.095, 15.637], [-8.658, -10.913, 15.671], [-5.865, -9.558, 15.638], [-3.084, -8.184, 15.633], [-7.429, -13.649, 15.611], [-4.648, -12.306, 15.662], [-5.41, -14.329, 15.662], [-9.446, -12.973, 15.679], [-6.662, -11.605, 15.675], [-3.555, -3.416, 15.702], [-0.756, -2.04, 15.676], [-4.773, -0.673, 15.674], [-5.095, -7.515, 15.662], [-2.328, -6.14, 15.661], [-6.357, -4.772, 15.683], [-3.862, -10.23, 15.692], [-7.867, -8.871, 15.684], [-0.773, -2.048, 13.525], [-4.792, -0.683, 13.525], [-5.411, -14.335, 13.525], [-2.319, -6.144, 13.525], [-6.338, -4.778, 13.525], [-3.556, -3.413, 13.525], [-3.865, -10.24, 13.525], [-7.884, -8.874, 13.525], [-5.102, -7.509, 13.525], [-9.43, -12.97, 13.525], [-6.648, -11.605, 13.525], [-7.42, -13.653, 13.536], [-4.638, -12.287, 13.536], [-8.657, -10.922, 13.536], [-5.565, -2.73, 13.536], [-2.783, -1.365, 13.536], [0.0, 0.0, 13.536], [-7.111, -6.826, 13.536], [-4.329, -5.461, 13.536], [-1.546, -4.096, 13.536], [-5.875, -9.557, 13.536], [-3.092, -8.192, 13.536], [-2.783, -1.365, 11.357], [0.0, 0.0, 11.357], [-7.42, -13.653, 11.357], [-4.329, -5.461, 11.357], [-1.546, -4.096, 11.357], [-5.565, -2.73, 11.357], [-5.875, -9.557, 11.357], [-3.092, -8.192, 11.357], [-7.111, -6.826, 11.357], [-4.638, -12.287, 11.357], [-8.657, -10.922, 11.357], [-9.43, -12.97, 11.351], [-6.648, -11.605, 11.351], [-3.865, -10.24, 11.351], [-0.773, -2.048, 11.351], [-4.792, -0.683, 11.351], [-5.411, -14.335, 11.351], [-2.319, -6.144, 11.351], [-6.338, -4.778, 11.351], [-3.556, -3.413, 11.351], [-7.884, -8.874, 11.351], [-5.102, -7.509, 11.351], [-4.792, -0.683, 9.198], [-5.411, -14.335, 9.198], [-9.43, -12.97, 9.198], [-6.338, -4.778, 9.198], [-3.556, -3.413, 9.198], [-0.773, -2.048, 9.198], [-7.884, -8.874, 9.198], [-5.102, -7.509, 9.198], [-2.319, -6.144, 9.198], [-6.648, -11.605, 9.198], [-3.865, -10.24, 9.198], [-4.638, -12.287, 9.185], [-8.657, -10.922, 9.185], [-5.875, -9.557, 9.185], [-2.783, -1.365, 9.185], [-3.401, -15.018, 9.185], [-7.42, -13.653, 9.185], [-4.329, -5.461, 9.185], [-1.546, -4.096, 9.185], [-5.565, -2.73, 9.185], [-3.092, -8.192, 9.185], [-7.111, -6.826, 9.185], [0.0, 0.0, 7.101], [-7.42, -13.653, 7.101], [-4.638, -12.287, 7.101], [-1.546, -4.096, 7.101], [-5.565, -2.73, 7.101], [-2.783, -1.365, 7.101], [-3.092, -8.192, 7.101], [-7.111, -6.826, 7.101], [-4.329, -5.461, 7.101], [-8.657, -10.922, 7.101], [-5.875, -9.557, 7.101], [-6.648, -11.605, 7.0], [-3.865, -10.24, 7.0], [-7.884, -8.874, 7.0], [-4.792, -0.683, 7.0], [-5.411, -14.335, 7.0], [-9.43, -12.97, 7.0], [-6.338, -4.778, 7.0], [-3.556, -3.413, 7.0], [-0.773, -2.048, 7.0], [-5.102, -7.509, 7.0], [-2.319, -6.144, 7.0]]}, "structure_after_dft": {"cell_A": [[-6.802, 0.0, 0.0], [-3.401, -15.018, 0.0], [0.0, 0.0, 31.415]], "symbols": ["Ti", "Ti", "S", "S", "S", "S", "S", "S", "Ti", "Ti", "S", "S", "S", "S", "S", "S", "Ti", "Ti", "S", "S", "S", "S", "S", "S", "Ti", "Ti", "S", "S", "S", "S", "S", "S", "Ti", "Ti", "S", "S", "S", "S", "S", "S", "Ti", "Ti", "S", "S", "S", "S", "S", "S", "Ti", "Ti", "Ti", "Ti", "Ti", "Ti", "Ti", "Ti", "Ti", "Ti", "Ti", "C", "C", "C", "C", "C", "C", "C", "C", "C", "C", "C", "Ti", "Ti", "Ti", "Ti", "Ti", "Ti", "Ti", "Ti", "Ti", "Ti", "Ti", "C", "C", "C", "C", "C", "C", "C", "C", "C", "C", "C", "Ti", "Ti", "Ti", "Ti", "Ti", "Ti", "Ti", "Ti", "Ti", "Ti", "Ti", "C", "C", "C", "C", "C", "C", "C", "C", "C", "C", "C", "Ti", "Ti", "Ti", "Ti", "Ti", "Ti", "Ti", "Ti", "Ti", "Ti", "Ti", "C", "C", "C", "C", "C", "C", "C", "C", "C", "C", "C", "Ti", "Ti", "Ti", "Ti", "Ti", "Ti", "Ti", "Ti", "Ti", "Ti", "Ti", "C", "C", "C", "C", "C", "C", "C", "C", "C", "C", "C"], "positions_A": [[-12.166, -14.273, 22.89], [-10.422, -11.749, 20.214], [-12.043, -12.728, 18.632], [-10.453, -13.256, 24.381], [-12.176, -10.695, 18.769], [-10.457, -10.298, 24.408], [-12.133, -11.78, 21.989], [-10.48, -14.27, 21.106], [-12.156, -9.273, 22.904], [-10.46, -6.76, 20.278], [-12.254, -7.773, 18.823], [-10.465, -8.263, 24.417], [-12.015, -5.754, 18.698], [-10.464, -5.268, 24.422], [-12.162, -6.752, 22.046], [-10.446, -9.267, 21.136], [-8.766, -14.273, 22.868], [-7.02, -11.755, 20.231], [-8.647, -12.826, 18.808], [-7.065, -13.252, 24.376], [-8.744, -10.8, 18.583], [-7.045, -10.298, 24.406], [-8.739, -11.753, 21.988], [-7.052, -14.278, 21.106], [-8.757, -9.272, 22.921], [-7.062, -6.761, 20.297], [-8.887, -7.777, 18.726], [-7.054, -8.263, 24.417], [-8.663, -5.753, 18.808], [-7.072, -5.268, 24.422], [-8.763, -6.776, 22.049], [-7.062, -9.264, 21.135], [-8.773, -4.257, 22.91], [-7.115, -1.78, 20.237], [-8.782, -2.83, 18.774], [-7.083, -3.232, 24.412], [-8.869, -0.793, 18.671], [-7.066, -0.273, 24.379], [-8.801, -1.752, 21.998], [-7.065, -4.267, 21.14], [-5.371, -4.257, 22.926], [-3.71, -1.785, 20.224], [-5.413, -2.746, 18.599], [-3.672, -3.232, 24.414], [-5.47, -0.719, 18.81], [-3.677, -0.269, 24.383], [-5.393, -1.776, 21.996], [-3.681, -4.263, 21.141], [-5.562, -2.736, 15.625], [-2.772, -1.352, 15.597], [0.005, -0.001, 15.584], [-7.112, -6.827, 15.572], [-4.338, -5.465, 15.603], [-1.552, -4.096, 15.603], [-8.66, -10.913, 15.625], [-5.867, -9.558, 15.603], [-3.084, -8.186, 15.597], [-7.427, -13.651, 15.585], [-4.649, -12.302, 15.605], [-5.412, -14.336, 15.652], [-9.441, -12.975, 15.676], [-6.655, -11.608, 15.674], [-3.555, -3.417, 15.68], [-0.765, -2.043, 15.673], [-4.781, -0.678, 15.674], [-5.098, -7.507, 15.667], [-2.324, -6.146, 15.665], [-6.35, -4.78, 15.674], [-3.864, -10.234, 15.68], [-7.873, -8.87, 15.672], [-0.773, -2.048, 13.482], [-4.792, -0.683, 13.482], [-5.411, -14.335, 13.482], [-2.319, -6.144, 13.482], [-6.338, -4.778, 13.482], [-3.556, -3.413, 13.482], [-3.865, -10.24, 13.482], [-7.884, -8.874, 13.482], [-5.102, -7.509, 13.482], [-9.43, -12.97, 13.482], [-6.648, -11.605, 13.482], [-7.42, -13.653, 13.507], [-4.638, -12.287, 13.507], [-8.657, -10.922, 13.507], [-5.565, -2.73, 13.507], [-2.783, -1.365, 13.507], [0.0, 0.0, 13.507], [-7.111, -6.826, 13.507], [-4.329, -5.461, 13.507], [-1.546, -4.096, 13.507], [-5.875, -9.557, 13.507], [-3.092, -8.192, 13.507], [-2.783, -1.365, 11.333], [0.0, 0.0, 11.333], [-7.42, -13.653, 11.333], [-4.329, -5.461, 11.333], [-1.546, -4.096, 11.333], [-5.565, -2.73, 11.333], [-5.875, -9.557, 11.333], [-3.092, -8.192, 11.333], [-7.111, -6.826, 11.333], [-4.638, -12.287, 11.333], [-8.657, -10.922, 11.333], [-9.43, -12.97, 11.33], [-6.648, -11.605, 11.33], [-3.865, -10.24, 11.33], [-0.773, -2.048, 11.33], [-4.792, -0.683, 11.33], [-5.411, -14.335, 11.33], [-2.319, -6.144, 11.33], [-6.338, -4.778, 11.33], [-3.556, -3.413, 11.33], [-7.884, -8.874, 11.33], [-5.102, -7.509, 11.33], [-4.792, -0.683, 9.184], [-5.411, -14.335, 9.184], [-9.43, -12.97, 9.184], [-6.338, -4.778, 9.184], [-3.556, -3.413, 9.184], [-0.773, -2.048, 9.184], [-7.884, -8.874, 9.184], [-5.102, -7.509, 9.184], [-2.319, -6.144, 9.184], [-6.648, -11.605, 9.184], [-3.865, -10.24, 9.184], [-4.638, -12.287, 9.156], [-8.657, -10.922, 9.156], [-5.875, -9.557, 9.156], [-2.783, -1.365, 9.156], [-3.401, -15.018, 9.156], [-7.42, -13.653, 9.156], [-4.329, -5.461, 9.156], [-1.546, -4.096, 9.156], [-5.565, -2.73, 9.156], [-3.092, -8.192, 9.156], [-7.111, -6.826, 9.156], [0.0, 0.0, 7.076], [-7.42, -13.653, 7.076], [-4.638, -12.287, 7.076], [-1.546, -4.096, 7.076], [-5.565, -2.73, 7.076], [-2.783, -1.365, 7.076], [-3.092, -8.192, 7.076], [-7.111, -6.826, 7.076], [-4.329, -5.461, 7.076], [-8.657, -10.922, 7.076], [-5.875, -9.557, 7.076], [-6.648, -11.605, 6.974], [-3.865, -10.24, 6.974], [-7.884, -8.874, 6.974], [-4.792, -0.683, 6.974], [-5.411, -14.335, 6.974], [-9.43, -12.97, 6.974], [-6.338, -4.778, 6.974], [-3.556, -3.413, 6.974], [-0.773, -2.048, 6.974], [-5.102, -7.509, 6.974], [-2.319, -6.144, 6.974]]}}, {"contact_thickness": "6 planes", "contact_strains": [0.0204, -0.025], "area_A2": 102.15, "weight": 0.5, "values": {"electron_barrier_eV": 0.227, "hole_barrier_eV": 0.888, "work_function_of_slab_underside_eV": 4.596, "vacuum_level_change_on_adding_sheet_eV": 0.362, "rigid_work_of_separation_J_per_m2": 0.513, "spacing_between_outer_planes_A": 3.086}, "largest_force_eV_per_A": 0.022, "structure_from_learned_potential": {"cell_A": [[-6.802, 0.0, 0.0], [-3.401, -15.018, 0.0], [0.0, 0.0, 33.593]], "symbols": ["Ti", "Ti", "S", "S", "S", "S", "S", "S", "Ti", "Ti", "S", "S", "S", "S", "S", "S", "Ti", "Ti", "S", "S", "S", "S", "S", "S", "Ti", "Ti", "S", "S", "S", "S", "S", "S", "Ti", "Ti", "S", "S", "S", "S", "S", "S", "Ti", "Ti", "S", "S", "S", "S", "S", "S", "Ti", "Ti", "Ti", "Ti", "Ti", "Ti", "Ti", "Ti", "Ti", "Ti", "Ti", "C", "C", "C", "C", "C", "C", "C", "C", "C", "C", "C", "Ti", "Ti", "Ti", "Ti", "Ti", "Ti", "Ti", "Ti", "Ti", "Ti", "Ti", "C", "C", "C", "C", "C", "C", "C", "C", "C", "C", "C", "Ti", "Ti", "Ti", "Ti", "Ti", "Ti", "Ti", "Ti", "Ti", "Ti", "Ti", "C", "C", "C", "C", "C", "C", "C", "C", "C", "C", "C", "Ti", "Ti", "Ti", "Ti", "Ti", "Ti", "Ti", "Ti", "Ti", "Ti", "Ti", "C", "C", "C", "C", "C", "C", "C", "C", "C", "C", "C", "Ti", "Ti", "Ti", "Ti", "Ti", "Ti", "Ti", "Ti", "Ti", "Ti", "Ti", "C", "C", "C", "C", "C", "C", "C", "C", "C", "C", "C", "Ti", "Ti", "Ti", "Ti", "Ti", "Ti", "Ti", "Ti", "Ti", "Ti", "Ti", "C", "C", "C", "C", "C", "C", "C", "C", "C", "C", "C"], "positions_A": [[-7.54, -12.001, 25.083], [-5.887, -9.484, 22.567], [-7.701, -10.477, 20.839], [-5.832, -10.991, 26.563], [-7.308, -8.489, 20.967], [-5.856, -7.984, 26.579], [-7.583, -9.508, 24.232], [-5.834, -11.968, 23.293], [-7.555, -6.969, 25.073], [-5.921, -4.517, 22.384], [-7.579, -5.62, 20.966], [-5.864, -5.948, 26.563], [-7.769, -3.618, 20.656], [-5.847, -2.999, 26.492], [-7.606, -4.468, 24.12], [-5.834, -7.003, 23.304], [-4.125, -11.996, 25.059], [-2.429, -9.433, 22.393], [-4.273, -10.372, 20.997], [-2.442, -11.006, 26.585], [-3.717, -8.452, 20.585], [-2.443, -7.971, 26.593], [-4.112, -9.456, 24.203], [-2.411, -11.97, 23.281], [-4.147, -6.974, 25.095], [-2.526, -4.521, 22.343], [-4.212, -5.45, 20.692], [-2.452, -5.936, 26.567], [-4.339, -3.435, 20.969], [-2.462, -2.985, 26.503], [-4.192, -4.501, 24.123], [-2.468, -6.98, 23.298], [-4.149, -1.974, 24.99], [-2.381, 0.568, 22.374], [-3.966, -0.542, 20.985], [-2.453, -0.952, 26.49], [-4.107, 1.46, 20.656], [-2.418, 1.992, 26.552], [-4.105, 0.552, 24.113], [-2.422, -1.977, 23.224], [-0.747, -1.975, 25.022], [1.023, 0.575, 22.333], [-0.531, -0.333, 20.647], [0.963, -0.966, 26.504], [-0.744, 1.674, 20.938], [0.97, 1.978, 26.552], [-0.688, 0.522, 24.11], [0.927, -1.97, 23.224], [-5.556, -2.733, 17.79], [-2.791, -1.362, 17.788], [-0.01, -0.018, 17.838], [-7.116, -6.825, 17.814], [-4.326, -5.467, 17.847], [-1.534, -4.077, 17.836], [-8.649, -10.915, 17.81], [-5.876, -9.559, 17.787], [-3.099, -8.202, 17.853], [-7.421, -13.644, 17.848], [-4.629, -12.288, 17.815], [-5.425, -14.335, 17.852], [-9.427, -12.961, 17.87], [-6.631, -11.602, 17.862], [-3.537, -3.403, 17.852], [-0.772, -2.042, 17.842], [-4.808, -0.686, 17.856], [-5.12, -7.503, 17.861], [-2.318, -6.146, 17.879], [-6.321, -4.77, 17.854], [-3.859, -10.245, 17.839], [-7.894, -8.872, 17.84], [-0.773, -2.048, 15.7], [-4.792, -0.683, 15.7], [-5.411, -14.335, 15.7], [-2.319, -6.144, 15.7], [-6.338, -4.778, 15.7], [-3.556, -3.413, 15.7], [-3.865, -10.24, 15.7], [-7.884, -8.874, 15.7], [-5.102, -7.509, 15.7], [-9.43, -12.97, 15.7], [-6.648, -11.605, 15.7], [-7.42, -13.653, 15.715], [-4.638, -12.287, 15.715], [-8.657, -10.922, 15.715], [-5.565, -2.73, 15.715], [-2.783, -1.365, 15.715], [0.0, 0.0, 15.715], [-7.111, -6.826, 15.715], [-4.329, -5.461, 15.715], [-1.546, -4.096, 15.715], [-5.875, -9.557, 15.715], [-3.092, -8.192, 15.715], [-2.783, -1.365, 13.534], [0.0, 0.0, 13.534], [-7.42, -13.653, 13.534], [-4.329, -5.461, 13.534], [-1.546, -4.096, 13.534], [-5.565, -2.73, 13.534], [-5.875, -9.557, 13.534], [-3.092, -8.192, 13.534], [-7.111, -6.826, 13.534], [-4.638, -12.287, 13.534], [-8.657, -10.922, 13.534], [-9.43, -12.97, 13.533], [-6.648, -11.605, 13.533], [-3.865, -10.24, 13.533], [-0.773, -2.048, 13.533], [-4.792, -0.683, 13.533], [-5.411, -14.335, 13.533], [-2.319, -6.144, 13.533], [-6.338, -4.778, 13.533], [-3.556, -3.413, 13.533], [-7.884, -8.874, 13.533], [-5.102, -7.509, 13.533], [-4.792, -0.683, 11.358], [-5.411, -14.335, 11.358], [-9.43, -12.97, 11.358], [-6.338, -4.778, 11.358], [-3.556, -3.413, 11.358], [-0.773, -2.048, 11.358], [-7.884, -8.874, 11.358], [-5.102, -7.509, 11.358], [-2.319, -6.144, 11.358], [-6.648, -11.605, 11.358], [-3.865, -10.24, 11.358], [-4.638, -12.287, 11.353], [-8.657, -10.922, 11.353], [-5.875, -9.557, 11.353], [-2.783, -1.365, 11.353], [-3.401, -15.018, 11.353], [-7.42, -13.653, 11.353], [-4.329, -5.461, 11.353], [-1.546, -4.096, 11.353], [-5.565, -2.73, 11.353], [-3.092, -8.192, 11.353], [-7.111, -6.826, 11.353], [0.0, 0.0, 9.2], [-7.42, -13.653, 9.2], [-4.638, -12.287, 9.2], [-1.546, -4.096, 9.2], [-5.565, -2.73, 9.2], [-2.783, -1.365, 9.2], [-3.092, -8.192, 9.2], [-7.111, -6.826, 9.2], [-4.329, -5.461, 9.2], [-8.657, -10.922, 9.2], [-5.875, -9.557, 9.2], [-6.648, -11.605, 9.184], [-3.865, -10.24, 9.184], [-7.884, -8.874, 9.184], [-4.792, -0.683, 9.184], [-5.411, -14.335, 9.184], [-9.43, -12.97, 9.184], [-6.338, -4.778, 9.184], [-3.556, -3.413, 9.184], [-0.773, -2.048, 9.184], [-5.102, -7.509, 9.184], [-2.319, -6.144, 9.184], [-5.411, -14.335, 7.101], [-9.43, -12.97, 7.101], [-6.648, -11.605, 7.101], [-3.556, -3.413, 7.101], [-0.773, -2.048, 7.101], [-4.792, -0.683, 7.101], [-5.102, -7.509, 7.101], [-2.319, -6.144, 7.101], [-6.338, -4.778, 7.101], [-3.865, -10.24, 7.101], [-7.884, -8.874, 7.101], [-8.657, -10.922, 7.0], [-5.875, -9.557, 7.0], [-3.092, -8.192, 7.0], [0.0, 0.0, 7.0], [-7.42, -13.653, 7.0], [-4.638, -12.287, 7.0], [-1.546, -4.096, 7.0], [-5.565, -2.73, 7.0], [-2.783, -1.365, 7.0], [-7.111, -6.826, 7.0], [-4.329, -5.461, 7.0]]}, "structure_after_dft": {"cell_A": [[-6.802, 0.0, 0.0], [-3.401, -15.018, 0.0], [0.0, 0.0, 33.593]], "symbols": ["Ti", "Ti", "S", "S", "S", "S", "S", "S", "Ti", "Ti", "S", "S", "S", "S", "S", "S", "Ti", "Ti", "S", "S", "S", "S", "S", "S", "Ti", "Ti", "S", "S", "S", "S", "S", "S", "Ti", "Ti", "S", "S", "S", "S", "S", "S", "Ti", "Ti", "S", "S", "S", "S", "S", "S", "Ti", "Ti", "Ti", "Ti", "Ti", "Ti", "Ti", "Ti", "Ti", "Ti", "Ti", "C", "C", "C", "C", "C", "C", "C", "C", "C", "C", "C", "Ti", "Ti", "Ti", "Ti", "Ti", "Ti", "Ti", "Ti", "Ti", "Ti", "Ti", "C", "C", "C", "C", "C", "C", "C", "C", "C", "C", "C", "Ti", "Ti", "Ti", "Ti", "Ti", "Ti", "Ti", "Ti", "Ti", "Ti", "Ti", "C", "C", "C", "C", "C", "C", "C", "C", "C", "C", "C", "Ti", "Ti", "Ti", "Ti", "Ti", "Ti", "Ti", "Ti", "Ti", "Ti", "Ti", "C", "C", "C", "C", "C", "C", "C", "C", "C", "C", "C", "Ti", "Ti", "Ti", "Ti", "Ti", "Ti", "Ti", "Ti", "Ti", "Ti", "Ti", "C", "C", "C", "C", "C", "C", "C", "C", "C", "C", "C", "Ti", "Ti", "Ti", "Ti", "Ti", "Ti", "Ti", "Ti", "Ti", "Ti", "Ti", "C", "C", "C", "C", "C", "C", "C", "C", "C", "C", "C"], "positions_A": [[-7.52, -12.002, 25.096], [-5.826, -9.491, 22.472], [-7.648, -10.508, 20.903], [-5.817, -10.993, 26.593], [-7.428, -8.484, 20.983], [-5.836, -7.997, 26.599], [-7.526, -9.505, 24.224], [-5.826, -11.993, 23.311], [-7.537, -6.986, 25.087], [-5.878, -4.51, 22.413], [-7.545, -5.56, 20.95], [-5.846, -5.962, 26.587], [-7.635, -3.524, 20.846], [-5.83, -3.002, 26.554], [-7.565, -4.482, 24.174], [-5.829, -6.997, 23.316], [-4.118, -12.003, 25.08], [-2.421, -9.491, 22.454], [-4.214, -10.502, 20.998], [-2.426, -10.993, 26.593], [-3.979, -8.482, 20.876], [-2.426, -7.998, 26.598], [-4.123, -9.482, 24.222], [-2.407, -11.996, 23.311], [-4.134, -6.987, 25.101], [-2.474, -4.515, 22.4], [-4.176, -5.476, 20.776], [-2.436, -5.962, 26.59], [-4.235, -3.449, 20.985], [-2.441, -2.998, 26.558], [-4.157, -4.506, 24.172], [-2.444, -6.993, 23.317], [-4.129, -1.985, 25.044], [-2.382, 0.533, 22.407], [-4.009, -0.538, 20.982], [-2.427, -0.964, 26.552], [-4.108, 1.488, 20.759], [-2.408, 1.99, 26.581], [-4.102, 0.535, 24.164], [-2.414, -1.989, 23.281], [-0.727, -1.985, 25.066], [1.017, 0.54, 22.389], [-0.602, -0.439, 20.807], [0.986, -0.968, 26.556], [-0.737, 1.593, 20.944], [0.983, 1.99, 26.584], [-0.693, 0.509, 24.164], [0.96, -1.982, 23.281], [-5.56, -2.732, 17.759], [-2.789, -1.364, 17.76], [-0.011, -0.015, 17.781], [-7.117, -6.826, 17.779], [-4.325, -5.466, 17.801], [-1.535, -4.083, 17.773], [-8.649, -10.917, 17.773], [-5.876, -9.558, 17.748], [-3.101, -8.195, 17.778], [-7.423, -13.644, 17.801], [-4.631, -12.288, 17.779], [-5.418, -14.339, 17.856], [-9.429, -12.965, 17.863], [-6.637, -11.601, 17.853], [-3.545, -3.408, 17.856], [-0.774, -2.048, 17.833], [-4.803, -0.688, 17.858], [-5.113, -7.511, 17.856], [-2.318, -6.148, 17.863], [-6.331, -4.773, 17.855], [-3.862, -10.238, 17.849], [-7.889, -8.876, 17.847], [-0.773, -2.048, 15.655], [-4.792, -0.683, 15.655], [-5.411, -14.335, 15.655], [-2.319, -6.144, 15.655], [-6.338, -4.778, 15.655], [-3.556, -3.413, 15.655], [-3.865, -10.24, 15.655], [-7.884, -8.874, 15.655], [-5.102, -7.509, 15.655], [-9.43, -12.97, 15.655], [-6.648, -11.605, 15.655], [-7.42, -13.653, 15.686], [-4.638, -12.287, 15.686], [-8.657, -10.922, 15.686], [-5.565, -2.73, 15.686], [-2.783, -1.365, 15.686], [0.0, 0.0, 15.686], [-7.111, -6.826, 15.686], [-4.329, -5.461, 15.686], [-1.546, -4.096, 15.686], [-5.875, -9.557, 15.686], [-3.092, -8.192, 15.686], [-2.783, -1.365, 13.507], [0.0, 0.0, 13.507], [-7.42, -13.653, 13.507], [-4.329, -5.461, 13.507], [-1.546, -4.096, 13.507], [-5.565, -2.73, 13.507], [-5.875, -9.557, 13.507], [-3.092, -8.192, 13.507], [-7.111, -6.826, 13.507], [-4.638, -12.287, 13.507], [-8.657, -10.922, 13.507], [-9.43, -12.97, 13.518], [-6.648, -11.605, 13.518], [-3.865, -10.24, 13.518], [-0.773, -2.048, 13.518], [-4.792, -0.683, 13.518], [-5.411, -14.335, 13.518], [-2.319, -6.144, 13.518], [-6.338, -4.778, 13.518], [-3.556, -3.413, 13.518], [-7.884, -8.874, 13.518], [-5.102, -7.509, 13.518], [-4.792, -0.683, 11.353], [-5.411, -14.335, 11.353], [-9.43, -12.97, 11.353], [-6.338, -4.778, 11.353], [-3.556, -3.413, 11.353], [-0.773, -2.048, 11.353], [-7.884, -8.874, 11.353], [-5.102, -7.509, 11.353], [-2.319, -6.144, 11.353], [-6.648, -11.605, 11.353], [-3.865, -10.24, 11.353], [-4.638, -12.287, 11.338], [-8.657, -10.922, 11.338], [-5.875, -9.557, 11.338], [-2.783, -1.365, 11.338], [-3.401, -15.018, 11.338], [-7.42, -13.653, 11.338], [-4.329, -5.461, 11.338], [-1.546, -4.096, 11.338], [-5.565, -2.73, 11.338], [-3.092, -8.192, 11.338], [-7.111, -6.826, 11.338], [0.0, 0.0, 9.206], [-7.42, -13.653, 9.206], [-4.638, -12.287, 9.206], [-1.546, -4.096, 9.206], [-5.565, -2.73, 9.206], [-2.783, -1.365, 9.206], [-3.092, -8.192, 9.206], [-7.111, -6.826, 9.206], [-4.329, -5.461, 9.206], [-8.657, -10.922, 9.206], [-5.875, -9.557, 9.206], [-6.648, -11.605, 9.173], [-3.865, -10.24, 9.173], [-7.884, -8.874, 9.173], [-4.792, -0.683, 9.173], [-5.411, -14.335, 9.173], [-9.43, -12.97, 9.173], [-6.338, -4.778, 9.173], [-3.556, -3.413, 9.173], [-0.773, -2.048, 9.173], [-5.102, -7.509, 9.173], [-2.319, -6.144, 9.173], [-5.411, -14.335, 7.096], [-9.43, -12.97, 7.096], [-6.648, -11.605, 7.096], [-3.556, -3.413, 7.096], [-0.773, -2.048, 7.096], [-4.792, -0.683, 7.096], [-5.102, -7.509, 7.096], [-2.319, -6.144, 7.096], [-6.338, -4.778, 7.096], [-3.865, -10.24, 7.096], [-7.884, -8.874, 7.096], [-8.657, -10.922, 6.987], [-5.875, -9.557, 6.987], [-3.092, -8.192, 6.987], [0.0, 0.0, 6.987], [-7.42, -13.653, 6.987], [-4.638, -12.287, 6.987], [-1.546, -4.096, 6.987], [-5.565, -2.73, 6.987], [-2.783, -1.365, 6.987], [-7.111, -6.826, 6.987], [-4.329, -5.461, 6.987]]}}], "notes_on_the_results": {"notes": ["in the slab's own method the sheet's conduction edge lies at −0.14 eV from the Fermi level, so with 0.1 eV of smearing electrons enter that band and hold the Fermi level there; the electron barrier uses HSE06's edge with its spin–orbit shift, which lies at +0.37 eV from that one"]}, "run_times": ["starting structure from the learned potential PET-MAD, 2 runs (158 to 180 atoms): 76 to 80 s each on 16 vCPUs (Intel Xeon).", "r²SCAN+rVV10 relaxation in our DFT code, 2 runs (158 to 180 atoms): 719 to 1,640 s each on 60 vCPUs (AMD EPYC).", "r²SCAN+rVV10 single point in our DFT code, 2 runs (158 to 180 atoms): 202 to 228 s each on 60 vCPUs (AMD EPYC).", "r²SCAN+rVV10 single points on the whole and its two parts in our DFT code, 2 runs (158 to 180 atoms): 552 to 589 s each on 60 vCPUs (AMD EPYC, Intel Xeon)."]}